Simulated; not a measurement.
{"formula": "AgAu2Bi2", "space_group": "P4/mbm", "property": "relaxed structure and formation energy", "method": {"name": "r²SCAN", "program": "dft", "known_error": "On compounds other than oxides and halides in our tests, it missed measured formation enthalpies by 0.06 eV per atom and volumes by 1.6% on average. Its competing phases and elements may have used any of our builds. Put on one zero, their energies agreed within 0.13 meV per atom in nine of ten, but about one magnetic run in fifty ended in another state."}, "notes": ["A learned potential took the relaxation's first steps, and DFT finished it. No distortion of lower symmetry was looked for, except any that an order of spins or orbitals brings, so the crystal may be unstable against one.", "The values with spin–orbit coupling rest on a further run, with no atom moved. All the others leave it out. In our tests on four compounds of Pb, formation energies lay 0.12 eV per atom below measured enthalpies on average without the coupling, and 0.03 below with it.", "The hull is built from a list of measured and predicted phases of these elements, in the same method. Most of those were relaxed by a learned potential and then loosely by DFT, which in a few left the potential's cell as it was.", "In our tests the cohesive energies of 22 transition metals missed by 0.4 eV per atom on average, and a compound carries its elements' errors in proportion.", "Without spin–orbit coupling, which lowers free atoms of Tl, Pb, Bi and Po, the cohesive energy is too high.", "The states at the Fermi level are averaged over about 0.1 eV.", "The formation energy is relative to fcc Ag, fcc Au and rhombohedral Bi.", "Our list of phases has no other structure of this formula, so none was compared."], "values": {"formation_energy_eV_per_atom": 0.079, "energy_above_hull_meV_per_atom": 119, "cohesive_energy_eV_per_atom": 2.78, "band_gap_eV": 0.0, "states_at_fermi_level_per_eV_per_atom": 0.36, "unenhanced_sommerfeld_coefficient_mJ_per_K2_per_mol_of_atoms": 0.85, "density_g_per_cm3": 13.11, "volume_Å3_per_atom": 23.31, "magnetic_order": "none", "formation_energy_with_spin_orbit_eV_per_atom": 0.108, "band_gap_with_spin_orbit_eV": 0.0, "states_at_fermi_level_with_spin_orbit_per_eV_per_atom": 0.35, "dimensions_of_bonding": 3, "is_polar": false, "nearest_neighbours_Å": {"Ag–Au": 2.86, "Au–Bi": 2.94}, "neighbours": {"Ag": "4 Au at 2.86 Å and 8 Bi at 3.48 Å [distorted cuboctahedron]", "Au": "2 Ag at 2.86 Å, 1 Au at 2.88 Å and 6 Bi (2 at 2.94 and 4 at 3.13 Å)", "Bi": "6 Au (2 at 2.94 and 4 at 3.13 Å), 4 Ag at 3.48 Å and 1 Bi at 3.53 Å"}, "lowest_mixture_of_other_formulas": [{"formula": "Bi", "share_of_atoms": 0.4}, {"formula": "Ag2Au3", "space_group": "P4/m", "share_of_atoms": 0.333, "formation_energy_eV_per_atom": -0.071, "structure_is_from": "OQMD"}, {"formula": "AgAu3", "space_group": "Pm-3m", "share_of_atoms": 0.267, "formation_energy_eV_per_atom": -0.06, "structure_is_from": "the Materials Project"}], "energy_above_that_mixture_meV_per_atom": 119}, "structure": {"cell": {"a": 7.373, "c": 4.288}, "sites": [["Ag", "2a", 0, 0, 0], ["Au", "4g", 0.1379, 0.6379, 0], ["Bi", "4h", 0.3309, 0.8309, 0.5]], "relaxed_in": "r²SCAN", "before_relaxation": {"source": "a calculated one from the Alexandria database", "space_group": "P4/mbm", "cell": {"a": 7.477, "c": 4.263}, "sites": [["Ag", "2a", 0, 0, 0], ["Au", "4g", 0.1372, 0.6372, 0], ["Bi", "4h", 0.3313, 0.8313, 0.5]]}}, "notes_on_the_results": {"notes": ["No lower state came from starting with parallel spins."]}, "run_times": {"relaxation_and_ground_state": ["The learned potential PET-MAD, first guess at the structure, which DFT may not use (10 atoms): 11 s on 4 vCPUs (AMD EPYC).", "r²SCAN single point, 5 runs (10 atoms): from 14 s (128 k-points, light settings) to 25 s (384 k-points) on 4 vCPUs (Intel Xeon), summing to 1.7 min.", "r²SCAN relaxation (10 atoms, 160 k-points, 5 steps): 34 s on 4 vCPUs (Intel Xeon).", "r²SCAN single point with band energies (10 atoms, 192 k-points, bands at 118 k-points): 18 s on 16 vCPUs (Intel Xeon).", "r²SCAN single point with density of states (10 atoms, 108 k-points, 864-point k-mesh for the density of states): 41 s on 4 vCPUs (Intel Xeon).", "r²SCAN+SOC single point with density of states (10 atoms, 108 k-points, 864-point k-mesh for the density of states): 66 s on 16 vCPUs (Intel Xeon).", "Together these used 35 vCPU-minutes."]}}